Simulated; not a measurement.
{"formula": "Sr2SiO3Cl2", "space_group": "I4/m", "property": "refractive index and optical absorption", "method": {"name": "r²SCAN by independent particles, moved to HSE06's gap, without excitons, local fields, phonons or spin–orbit coupling", "program": "dft", "known_error": "In our tests on 54 crystals with direct gaps over 1.2 eV, it missed the refractive index measured below the gap by 3% on average, while Abbe numbers were about a quarter too high, and absorption near the edge was often only half the measured."}, "notes": ["The onsets share the error of HSE06's gap. In our tests on 19 crystals other than halides to which it gave over 6 eV, HSE06 missed the measured gap, mostly an edge of absorption, by 0.65 eV on average, and was usually too narrow.", "The remaining notes are on the crystal's structure and ground state.", "The gap in r²SCAN is typically 20 to 30% too narrow, by our tests."], "structure": {"cell": {"a": 11.207, "c": 9.528}, "sites": [["Sr", "16i", 0.0823, 0.2512, 0.2304], ["Si", "8h", 0.3179, 0.4044, 0], ["O", "8h", 0.3366, 0.5508, 0], ["O", "16i", 0.1281, 0.7549, 0.3538], ["Cl", "4d", 0, 0.5, 0.25], ["Cl", "4e", 0, 0, 0.2029], ["Cl", "8h", 0.1, 0.7453, 0]], "relaxed_in": "r²SCAN", "starting_structure": "a calculated one from the Materials Project"}, "values": {"refractive_index_at_long_wavelengths": 1.69, "electronic_permittivity": 2.86, "refractive_index_at_589_nm": 1.71, "refractive_index_at_589_nm_by_polarisation": {"across c": 1.72, "along c": 1.7}, "birefringence_at_long_wavelengths": 0.021, "birefringence_at_589_nm": 0.022, "abbe_number": 56, "onset_of_direct_absorption_at_1_per_μm_eV": 6.89, "onset_above_band_gap_eV": 0.2, "onset_of_direct_absorption_at_10_per_μm_eV": 7.83, "direct_absorption_at_589_nm_per_μm": 0, "efficiency_of_an_ideal_solar_cell_0.5_μm_thick_by_direct_absorption_percent": 0.0}, "ground_state": {"method": "r²SCAN", "program": "dft", "energy_above_hull_meV_per_atom": 0, "magnetic_order": "none"}, "notes_on_the_results": {"notes": ["Every transition is moved up by 0.80 eV, which makes the least direct gap 6.69 eV, as in HSE06. That is also its band gap.", "The transition across r²SCAN's least direct gap, at Γ, is allowed: its Kane energy 2|p|²/m is 1.16 eV, as a mean over polarisations (0.00 across c and 3.5 along c).", "Some polarisation reaches 1 per μm at 6.72 eV, and at 6.92 eV all of them do, a spread of 0.20 eV. By axis, it is first reached at 6.92 eV across c and 6.72 eV along c.", "Up to 14 eV, the mean ε₂, smoothed, has a peak of 5.0 at 10.1 eV."]}, "run_times": {"this_property": ["HSE06 single point with band energies (32 atoms, 2×2×2 k-mesh, bands at 2 k-points): 24 s on 16 vCPUs (AMD EPYC).", "r²SCAN single point with independent-particle optics, 2 runs (32 atoms, 3×3×3 k-mesh): 38 s (1 k-point for the optics, 117 empty bands) and 8.9 min (166 empty bands) on 4 vCPUs (AMD EPYC).", "Together these used 45 vCPU-minutes."]}}